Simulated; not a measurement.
{"formula": "Ni2RuRh3", "space_group": "Fddd", "property": "relaxed structure and formation energy", "method": {"name": "r²SCAN", "program": "dft", "known_error": "On magnetic metals in our tests, it missed measured formation enthalpies by 0.08 eV per atom and volumes by 2% on average. Its competing phases and elements may have used any of our builds. Put on one zero, their energies agreed within 0.13 meV per atom in nine of ten, but about one magnetic run in fifty ended in another state."}, "notes": ["A learned potential took the relaxation's first steps, and DFT finished it. No distortion of lower symmetry was looked for, except any that an order of spins or orbitals brings, so the crystal may be unstable against one.", "The hull is built from a list of measured and predicted phases of these elements, in the same method. Most of those were relaxed by a learned potential and then loosely by DFT, which in a few left the potential's cell as it was.", "In our tests the cohesive energies of 22 transition metals missed by 0.4 eV per atom on average, and a compound carries its elements' errors in proportion.", "The states at the Fermi level are averaged over about 0.1 eV.", "A label such as Rh1 counts that element's sites, in the structure's order.", "The formation energy is relative to ferromagnetic fcc Ni, hcp Ru and fcc Rh.", "Our list of phases has no other structure of this formula, so none was compared.", "r²SCAN can give a metal moments that are too large, or that the real one lacks, and can choose the wrong order."], "values": {"formation_energy_eV_per_atom": 0.063, "energy_above_hull_meV_per_atom": 66, "cohesive_energy_eV_per_atom": 5.26, "band_gap_eV": 0.0, "states_at_fermi_level_per_eV_per_atom": 1.16, "unenhanced_sommerfeld_coefficient_mJ_per_K2_per_mol_of_atoms": 2.74, "density_g_per_cm3": 11.44, "volume_Å3_per_atom": 12.76, "magnetic_order": "ferromagnetic", "kind_of_order_is_decided_in_this_method": true, "net_moment_μB_per_formula_unit": 2.45, "dimensions_of_bonding": 3, "is_polar": false, "nearest_neighbours_Å": {"Ni–Rh": 2.59, "Ru–Rh": 2.62}, "neighbours": {"Ni": "8 Rh at 2.59 to 2.64 Å, 2 Ni at 2.61 Å and 2 Ru at 2.64 Å [cuboctahedron]", "Ru": "8 Rh (6 at 2.62 and 2 at 2.64 Å) and 4 Ni at 2.64 Å [cuboctahedron]", "Rh1": "6 Ni (2 at 2.59 and 4 at 2.64 Å), 4 Rh at 2.62 Å and 2 Ru at 2.62 Å [cuboctahedron]", "Rh2": "5 Ni (1 at 2.61, 2 at 2.62 and 2 at 2.63 Å), 4 Rh (2 at 2.62 and 2 at 2.65 Å) and 3 Ru (2 at 2.62 and 1 at 2.64 Å) [cuboctahedron]"}, "lowest_mixture_of_other_formulas": [{"formula": "Ni4Rh", "space_group": "I4/m", "share_of_atoms": 0.417, "formation_energy_eV_per_atom": -0.002, "structure_is_from": "Alexandria"}, {"formula": "RuRh8", "space_group": "I4/mmm", "share_of_atoms": 0.321, "formation_energy_eV_per_atom": -0.002, "structure_is_from": "Alexandria"}, {"formula": "RuRh", "space_group": "P-3m1", "share_of_atoms": 0.262, "formation_energy_eV_per_atom": -0.008, "structure_is_from": "Alexandria"}], "energy_above_that_mixture_meV_per_atom": 66}, "structure": {"origin_choice": 2, "cell": {"a": 5.234, "b": 7.469, "c": 15.667}, "sites": [["Ni", "16g", 0.125, 0.125, 0.4596], ["Ru", "8a", 0.125, 0.125, 0.125], ["Rh", "8b", 0.125, 0.125, 0.625], ["Rh", "16g", 0.125, 0.125, 0.2932]], "relaxed_in": "r²SCAN", "before_relaxation": {"source": "a calculated one from the Alexandria database", "space_group": "Fddd", "origin_choice": 2, "cell": {"a": 5.288, "b": 7.568, "c": 15.793}, "sites": [["Ni", "16g", 0.125, 0.125, 0.4594], ["Ru", "8a", 0.125, 0.125, 0.125], ["Rh", "8b", 0.125, 0.125, 0.625], ["Rh", "16g", 0.125, 0.125, 0.2936]]}}, "run_times": {"relaxation_and_ground_state": ["The learned potential PET-OMat, first guess at the structure, which DFT may not use (12 atoms): 6 s on 4 vCPUs (AMD EPYC).", "r²SCAN single point, 2 runs (12 atoms): 23 s (75 k-points, spin-polarised) and 23 s (288 k-points, light settings) on 4 vCPUs (Intel Xeon).", "r²SCAN single point, 18 runs (spin-polarised): from 10 s (12 atoms, 288 k-points, light settings) to 67 s (12 atoms, 720 k-points) on 16 vCPUs, summing to 8.8 min.", "r²SCAN relaxation, 2 runs (12 atoms, 256 k-points, spin-polarised): 31 s (5 steps) and 55 s (4 steps) on 16 vCPUs (Intel Xeon).", "r²SCAN single point (12 atoms, 288 k-points, spin-polarised, light settings): 12 min on 16 vCPUs (Intel Xeon).", "r²SCAN single point with band energies (12 atoms, 720 k-points, bands at 229 k-points, spin-polarised): 79 s on 16 vCPUs (Intel Xeon).", "Together these used 6.2 vCPU-hours."]}}